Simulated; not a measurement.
{"formula": "Mg3Nb2O8", "space_group": "Cmce", "property": "point defect", "of": {"defect": "Cl on O's site", "site": ["O", "8f", 0, 0.0012, 0.2423]}, "method": {"name": "HSE06 supercell at one k-point, with the atoms held where r²SCAN left them after a search in PBEsol, and corrected for its size", "program": "VASP 6.6.1, with our DFT code for the band gap and the permittivities, and pydefect 0.10.1 for the correction"}, "notes": ["VASP then ran HSE06 on six of the defect's structures and on the perfect cell, with the atoms held. Those are the states that were stable in r²SCAN or might become so, and the hybrid hasn't tested any other charge. The valence-band top is the perfect cell's highest level, moved by r²SCAN's step from its k-point to the true top, and the gap of 6.1 eV is HSE06's by our DFT code.", "A charge more negative than −1 would be unusual for this defect, and isn't counted. Its last electrons may be trapped on the host's atoms beside it.", "Only the nearest neighbours are listed, so longer bonds may be left out.", "In such a compound of Nb, HSE06's gap may be too wide as well as too narrow, and the levels' depths err with it.", "The remaining notes are on the crystal's structure and ground state.", "In a wide-gap oxide of Ti, V, Nb, Ta, Mo or W, the gap in r²SCAN is typically 0 to 15% below the measured edge of absorption, by our tests."], "caution": "Some of these results are doubtful; see the notes after them.", "values": {"host_band_gap_eV": 6.11, "stable_charges": [1, 0], "further_charges_may_be_stable": true, "transition_levels": [{"charges": "+1/0", "above_valence_band_eV": 4.92, "below_conduction_band_eV": 1.19}]}, "structure": {"cell": {"a": 6.124, "b": 11.861, "c": 8.574}, "sites": [["Mg", "4a", 0, 0, 0], ["Mg", "8e", 0.25, 0.1305, 0.25], ["Nb", "8f", 0, 0.1246, 0.6176], ["O", "8f", 0, 0.0012, 0.2423], ["O", "8f", 0, 0.2434, 0.2322], ["O", "16g", 0.2418, 0.1162, 0.4917]], "relaxed_in": "r²SCAN", "starting_structure": "a guess, made by putting other elements into another crystal's structure, and relaxing or resizing it with learned potentials"}, "ground_state": {"method": "r²SCAN", "program": "our DFT code", "energy_above_hull_meV_per_atom": 46, "magnetic_order": "none"}, "notes_on_the_results": {"notes": ["Charges from +1 to −3 were calculated, in a supercell of 78 atoms whose images lie 10.5 Å apart. There, at one mean-value k-point, away from Γ, VASP relaxed 21 defect structures with PBEsol, and then, with r²SCAN, the best at each charge that the defect held. A relaxation stops, often at its first step in the second functional, once it is predicted to gain under 4 meV more in the first or 8 meV in the second, and that gain is counted. One that runs out of steps may have up to 50 meV left. The size correction (after Kumagai and Oba) uses a static permittivity of 8.1 to 9.1 by axis. Of three sites it is on the one that is lowest at a charge of +1, by 1.37 and 1.49 eV in PBEsol. Its other charges were started only there, and on another site its levels may differ.", "The study in r²SCAN has these doubts. At a charge of −2, but for the move of the conduction-band bottom to HSE06's, electrons are bound hardly more deeply than in the perfect crystal, if at all, and may lie on the host. So that charge isn't counted. By this method an electron also traps itself in the perfect crystal, by 0.91 eV, so no more than the rest of its depth binds it to the defect. Whether a charge more negative than 0 is stable isn't known, since that turns on an energy that this method can't give. The hybrid ran only on its structures, so a level beside a charge of −2 isn't settled here either.", "At a charge of −1 it was run only without spin, between two states that have spin. So a lower state there may have been missed, and the level that skips it isn't settled.", "As the Fermi level rises through the gap, the defect's charge seems to go from +1 to 0, then −2, then −3. (+1/0) lies 4.92 eV above the valence-band top and 1.19 eV below the conduction-band bottom. (0/−2) isn't settled, and came out 5.25 eV above the valence-band top and 0.86 eV below the conduction-band bottom. It takes more than one electron at once, but there the charge −1 lies 0.01 eV higher, so near that a negative U isn't shown. (−2/−3) isn't settled, and came out 5.48 eV above the valence-band top and 0.63 eV below the conduction-band bottom.", "Counting from the valence-band top, the study from r²SCAN's energies, in the same gap, has (+1/0) at 4.75 eV; (0/−2) unsettled at 5.33 eV; (−2/−3) at 5.59 eV. That study's energy at a charge of 0 isn't plain r²SCAN's, whose self-interaction tends to spread a carrier. The trapped electron's energy is taken from its orbital, as calculated in the same structure without that carrier. Not all of that study's levels are settled.", "At a charge of +1, it has 3 Mg at 2.36 to 2.45 Å and 1 Nb at 3.00 Å, where O had 1 Nb at 1.92 Å and 3 Mg at 2.08 to 2.17 Å, and lies 0.3 Å off the site, and one Nb atom has moved 1.4 Å away from the defect's site. At a charge of 0, with one unpaired electron and 81% of the atoms' spin on one Nb, it has 3 Mg at 2.36 to 2.50 Å and 1 Nb at 3.00 Å, where O had 1 Nb at 1.92 Å and 3 Mg at 2.08 to 2.17 Å, and one Nb atom has moved 1.3 Å away from the defect's site. At a charge of −2, with one unpaired electron and 75% of the atoms' spin on one Nb, it has 3 Mg at 2.38 to 2.57 Å, 1 O at 2.87 Å and 1 Nb at 2.99 Å, where O had 1 Nb at 1.92 Å, 3 Mg at 2.08 to 2.17 Å and 1 O at 3.06 Å, and lies 0.3 Å off the site, and one Nb atom has moved 1.3 Å away from the defect's site. At a charge of −3, it has 3 Mg at 2.39 to 2.61 Å, 1 O at 2.87 Å and 2 Nb at 3.09 Å, where O had 1 Nb at 1.92 Å, 3 Mg at 2.08 to 2.17 Å and 1 O at 3.06 Å, and lies 0.3 Å off the site, and one Nb atom has moved 1.4 Å away from the defect's site.", "At a charge of −2, HSE06 leaves a force of 0.8 eV/Å, net of any in the perfect cell, on an atom, so that state might gain up to some tenths of an eV by relaxing. With self-interaction taken out, the study in r²SCAN traps an electron 1.36 eV from the conduction-band bottom, at a charge of 0. Methods can differ by half an eV or more on such a carrier, even on one structure."], "on_the_method": {"known_error": "Twenty donors' levels were 0.13 eV from measured ones on average, but the eight deeper than 0.1 eV were 0.3 off and the worst 1.2."}}, "run_times": {"this_property": ["Our DFT code, r²SCAN single point (26 atoms, 45 k-points): 11 s on 4 vCPUs (Intel Xeon).", "Our DFT code, HSE06 single point with band energies (26 atoms, 3×3×3 k-mesh, bands at 4 k-points): 2.0 min on 16 vCPUs (Intel Xeon).", "Our DFT code, r²SCAN single point with band energies (26 atoms, 90 k-points, bands at 4 k-points): 23 s on 4 vCPUs (Intel Xeon).", "Our DFT code, r²SCAN DFPT Γ-point phonons, permittivity and Born charges with their ground state (26 atoms, 45 k-points, further k-points of its own for the field's response): 55 s on 16 vCPUs (AMD EPYC).", "pydefect, finite-size charge corrections, 30 runs: 2 to 3 s each on 4 vCPUs, summing to 66 s.", "Its runs, timed or not, include those on the perfect crystal, and the semilocal search for the defect's structures."]}}